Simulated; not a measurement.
{"formula": "Ag2CdSiS4", "space_group": "Pmn2_1", "property": "core-level binding energy in X-ray photoemission", "of": {"line": "S 2p3/2"}, "method": {"name": "HSE06 without the valence electrons' spin–orbit coupling, with a core electron taken out of one atom in a supercell of 32 atoms, and the valence electrons relaxed (ΔSCF)", "program": "dft", "known_error": "In our tests without moments, this calculation in HSE06 missed 25 measured lines of B to Ti by 0.45 eV on average, mostly on the low side."}, "notes": ["The hole leaves the supercell charged. The DFT code adds 0.40 eV for its periodic images, with the electrons' permittivity of 5.6 to 6.0 that it gives in r²SCAN.", "Counted from the valence band's top, an energy tells as much of that top as of the atom's charge, and a spectrum that is counted from the Fermi level would lie higher.", "The sites of S are numbered as the structure lists them, and a value without a site is the mean over its atoms.", "The energies are the calculation's own, with no measured line to set their scale. In the supercell, the DFT code's search for a lower state of the electrons was off. Satellites, vibrations and surfaces are left out.", "The remaining notes are on the crystal's structure and ground state.", "r²SCAN puts Cu's and Ag's filled d levels too high, so such a compound's gap is typically 0.6 to 1.1 eV too narrow, and can close."], "structure": {"cell": {"a": 7.649, "b": 7.043, "c": 6.607}, "sites": [["Ag", "4b", 0.2397, 0.1732, 0], ["Cd", "2a", 0, 0.3631, 0.4813], ["Si", "2a", 0, 0.6766, 0.9833], ["S", "2a", 0, 0.3945, 0.8677], ["S", "2a", 0, 0.6814, 0.3056], ["S", "4b", 0.2263, 0.828, 0.8799]], "relaxed_in": "r²SCAN", "starting_structure": "a calculated one from the Materials Cloud three-dimensional crystals database, as copied in the data set Massive Atomic Diversity"}, "values": {"binding_energy_from_the_valence_band_top_eV": 160.89, "binding_energy_from_the_valence_band_top_by_site_eV": {"S1": 160.89, "S2": 160.76, "S3": 160.95}, "counted_from": "the valence band's top"}, "ground_state": {"method": "r²SCAN", "program": "dft", "energy_above_hull_meV_per_atom": 0, "magnetic_order": "none"}, "notes_on_the_results": {"notes": ["The same calculation in plain r²SCAN gives a mean of 163.41 eV. Part of that difference is the core's own, and alike in all of the element's crystals."]}, "run_times": {"this_property": ["HSE06 single point (16 atoms, 32 k-points): 35 s on 16 vCPUs (AMD EPYC).", "r²SCAN DFPT permittivity and Born charges with their ground state (16 atoms, 54 k-points, 54-point k-mesh for the density and further k-points of its own for the field's response): 47 s on 16 vCPUs (AMD EPYC).", "pydefect, image-charge correction: 2 s on 4 vCPUs (AMD EPYC).", "HSE06 ΔSCF core-level binding energy from a ground state and a spin-polarised core-hole run, 3 runs (32 atoms, 16 k-points): 12 to 26 min each on 32 vCPUs (AMD EPYC), summing to 50 min.", "r²SCAN single point (16 atoms, 32 k-points): 10 s on 4 vCPUs (AMD EPYC).", "r²SCAN ΔSCF core-level binding energy from a ground state and a spin-polarised core-hole run, 3 runs (32 atoms, 16 k-points): 51 to 68 s each on 16 vCPUs (AMD EPYC), summing to 3.0 min.", "Together these used 28 vCPU-hours."]}}